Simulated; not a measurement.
{"formula": "Cr2FeNi9", "space_group": "P4/mmm", "property": "Bader charges", "method": {"name": "r²SCAN, with Bader's analysis of the density", "program": "our DFT code", "known_error": "In our tests on over 100 crystals, our DFT code's and VASP's mean charges of an element differed by 0.01 e in the median, and by about 0.3 e at most, in perchlorates, where our DFT code's match a calculation with all the electrons."}, "notes": ["Sites are numbered by element in the order of the structure's list, and are given only where an element's atoms differ by 0.05 e or more.", "A Bader charge is not an oxidation state: in a salt it's usually smaller, and in an alloy it also counts how the atoms share the space.", "Our own script averages the atoms' charges, and gives any maximum of the density on a bond between two like atoms of a non-metal or metalloid to those atoms.", "Electrons between the atoms, as in an electride, count as an atom's unless the density has a maximum there.", "The remaining notes are on the crystal's structure and ground state.", "r²SCAN puts the magnetic metals Cr, Fe and Co too low in energy beside many of their compounds, so one that has been made can seem unstable, most of all where that element is among its competing phases.", "r²SCAN can give a metal moments that are too large, or that the real one lacks, and can choose the wrong order."], "structure": {"cell": {"a": 3.528, "c": 10.594}, "sites": [["Cr", "2g", 0, 0, 0.3341], ["Fe", "1a", 0, 0, 0], ["Ni", "1c", 0.5, 0.5, 0], ["Ni", "2e", 0, 0.5, 0.5], ["Ni", "2h", 0.5, 0.5, 0.3318], ["Ni", "4i", 0, 0.5, 0.1635]], "relaxed_in": "r²SCAN", "starting_structure": "a calculated one from the Alexandria database"}, "values": {"mean_charges_e": {"Cr": 0.83, "Fe": 0.53, "Ni": -0.24}, "charges_of_unlike_sites_e": {"Ni1": -0.16, "Ni2": -0.28, "Ni3": -0.29, "Ni4": -0.22}, "mean_basin_volumes_Å3": {"Cr": 9.8, "Fe": 10.0, "Ni": 11.4}}, "ground_state": {"method": "r²SCAN", "program": "our DFT code", "energy_above_hull_meV_per_atom": 21, "magnetic_order": "ferromagnetic"}, "run_times": {"this_property": ["Our DFT code, r²SCAN single point with Bader charges (12 atoms, 726 k-points, spin-polarised): 52 s on 16 vCPUs (AMD EPYC)."]}}